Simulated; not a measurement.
{"formula": "PdGeSe3", "space_group": "C2/m", "property": "band gap", "method": {"name": "HSE06, without phonons or spin–orbit coupling, but for the values that name the coupling", "program": "dft", "known_error": "In our tests on nine compounds of Pd, Pt or Ir without moments, none an oxide, fluoride or chloride, HSE06 missed the measured gap by 0.3 eV on average, either way."}, "notes": ["HSE06's band edges were sought on its k-mesh, at points where the ground state's bands lie at or near their edges, and where its own levels pointed to a narrower gap. So a place that symmetry doesn't fix is usually taken from those bands, and is only rough.", "Coordinates of k are in the reciprocal axes of the conventional cell."], "caution": "The crystal's structure or ground state is in some doubt; see the notes after the results.", "structure": {"cell": {"a": 14.754, "b": 3.635, "c": 9.47, "beta": 105.66}, "sites": [["Pd", "4i", 0.1146, 0, 0.4709], ["Ge", "4i", 0.4139, 0, 0.1922], ["Se", "4i", 0.1306, 0, 0.9727], ["Se", "4i", 0.3179, 0, 0.3577], ["Se", "4i", 0.42, 0, 0.7094]], "relaxed_in": "r²SCAN+rVV10", "starting_structure": "a calculated one from the Open Quantum Materials Database"}, "values": {"band_gap_eV": 1.64, "gap_type": "indirect", "valence_top_at": "zone-boundary point k = (0, 0, 0.5)", "conduction_bottom_at": "near k = (0.04, 0.23, 0.48)", "least_direct_gap_eV": 1.75, "least_direct_gap_at": "zone-boundary point k = (0, 0, 0.5)", "band_gap_with_spin_orbit_eV": 1.63}, "ground_state": {"method": "r²SCAN+rVV10", "program": "dft", "energy_above_hull_meV_per_atom": 0, "band_gap_eV": 0.96, "magnetic_order": "none"}, "notes_on_the_results": {"notes": ["The gap with spin–orbit coupling is HSE06's, less the 0.01 eV that the coupling takes from the gap in r²SCAN on this structure.", "The remaining notes are on the crystal's structure and ground state.", "The crystal's relaxation moved far from the starting structure."]}, "run_times": {"this_property": ["HSE06 single point with band energies (10 atoms, 60 k-points, bands at 7 k-points): 38 s on 16 vCPUs (AMD EPYC).", "r²SCAN single point, 2 runs (10 atoms): 13 s (60 k-points) and 26 s (180 k-points) on 4 vCPUs (AMD EPYC).", "r²SCAN single point with band energies (10 atoms, 60 k-points, bands at 89 k-points): 11 s on 16 vCPUs (AMD EPYC).", "r²SCAN single point with band energies, 2 runs (10 atoms, 60 k-points): 15 s (bands at 15 k-points) and 22 s (bands at 46 k-points) on 4 vCPUs (AMD EPYC).", "r²SCAN+SOC single point with band energies (10 atoms, 60 k-points, with a search for the band edges over many further k-points): 19 s on 16 vCPUs (AMD EPYC).", "Together these used 23 vCPU-minutes.", "Of these, the runs added for a study of the band edges with spin–orbit coupling (methods run: r²SCAN, r²SCAN+SOC) used 13 vCPU-minutes.", "A calculation may also rest on runs that weren't added for it."]}}